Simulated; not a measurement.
{"formula": "CrHf3Se6", "space_group": "R-3", "property": "magnetic moments under pressure", "method": {"name": "r²SCAN, from cells of slightly less and more volume with the shape and atoms relaxed, at 0 K", "program": "dft", "known_error": "In our tests of r²SCAN on three strongly magnetic metals, the net moment's fall with pressure was within 12% of the measured one in two of them, but three times too small in YFe₂, and in 29 crystals whose d ln m/d ln V was 1 or more, another meta-GGA found no magnetic order in half, and typically differed by a factor of two in the rest."}, "notes": ["The values leave out spin–orbit coupling.", "The remaining notes are on the crystal's structure and ground state.", "Without a U, r²SCAN can turn an insulating sulfide or selenide with moments into a metal, as r²SCAN did GaV₄S₈ in our tests, though most such metals had no gap in HSE06 either.", "r²SCAN can give a metal moments that are too large, or that the real one lacks, and can choose the wrong order.", "r²SCAN puts the magnetic metals Cr, Fe and Co too low in energy beside many of their compounds, so this crystal's energy above the hull may be too high."], "structure": {"cell": {"a": 6.457, "c": 19.231}, "sites": [["Cr", "3a", 0, 0, 0], ["Hf", "3b", 0, 0, 0.5], ["Hf", "6c", 0, 0, 0.1691], ["Se", "18f", 0.0015, 0.3331, 0.5835]], "relaxed_in": "r²SCAN", "starting_structure": "a calculated one from the Alexandria database"}, "values": {"log_moment_slope_with_log_volume": 0.4, "hydrostatic_bulk_modulus_GPa": 45.9}, "ground_state": {"method": "r²SCAN", "program": "dft", "energy_above_hull_meV_per_atom": 43, "magnetic_order": "antiferromagnetic"}, "notes_on_the_results": {"notes": ["With 2% less and more volume (steps of 0.02 in ln V), and the shape and atoms relaxed, in the same magnetic order, the pressure changes by +0.97 and −0.87 GPa, which is a bulk modulus of 45.9 GPa. Each 1% of volume changes a by 0.24% and c by 0.53%.", "The integral of the spin density's size, which is 0.47 μB per atom, changes by −0.85% when squeezed and by +0.77% when stretched, so d ln m/d ln V is 0.40."]}, "run_times": {"this_property": ["r²SCAN relaxation in a fixed cell, 5 runs (20 atoms, 242 k-points, spin-polarised): from 65 s (2 steps) to 2.1 min (3 steps) on 16 vCPUs (AMD EPYC), summing to 8.3 min."]}}